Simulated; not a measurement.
{"formula": "AgInTeSe", "space_group": "Cc", "property": "point defect", "of": {"defect": "Ag vacancy"}, "method": {"name": "DD-RSH-CAM supercell at one k-point, with the atoms held where r²SCAN+rVV10 left them after a search in PBEsol, and corrected for its size", "program": "VASP 6.6.1, with our DFT code for the band gap and the permittivities, and pydefect 0.10.1 for the correction"}, "notes": ["Those differ slightly, which adds to the error of any difference between the runs, and can by itself fail a check.", "A shallow level's depth isn't the hybrid's own, since the model takes its mass and permittivity from the study in r²SCAN.", "The remaining notes are on the crystal's structure and ground state.", "r²SCAN+rVV10 puts Cu's and Ag's filled d levels too high, so such a compound's gap is typically 0.6 to 1.1 eV too narrow, and can close.", "With spin–orbit coupling a gap in r²SCAN+rVV10 is usually too narrow, so it needn't be nearer the real one than the gap without."], "caution": "Some of these results are doubtful; see the notes after them.", "structure": {"cell": {"a": 8.888, "b": 8.899, "c": 7.527, "beta": 125.23}, "sites": [["Ag", "4a", 0, 0.1396, 0], ["In", "4a", 0.0198, 0.383, 0.4984], ["Te", "4a", 0.135, 0.1214, 0.7482], ["Se", "4a", 0.1362, 0.3796, 0.2495]], "relaxed_in": "r²SCAN+rVV10", "starting_structure": "a calculated one from the Open Quantum Materials Database"}, "values": {"host_band_gap_eV": 1.22, "stable_charges": [0, -1], "transition_levels": [{"charges": "0/-1", "above_valence_band_eV": 0.04, "below_conduction_band_eV": 1.17, "kind": "shallow acceptor"}]}, "ground_state": {"method": "r²SCAN+rVV10", "program": "our DFT code", "energy_above_hull_meV_per_atom": 7, "magnetic_order": "none"}, "notes_on_the_results": {"notes": ["Charges from +1 to −1 were calculated, in a supercell of 48 atoms whose images lie 11.7 Å apart. There, at one mean-value k-point, away from Γ, VASP relaxed six defect structures with PBEsol, and then, with r²SCAN+rVV10, the best at each charge that the defect held. A relaxation stops, often at its first step in the second functional, once it is predicted to gain under 4 meV more in the first or 8 meV in the second, and that gain is counted. One that runs out of steps may have up to 50 meV left. The size correction (after Kumagai and Oba) uses a static permittivity of 10.3 to 11.2 by axis, from our DFT code's perturbation theory with r²SCAN. That functional gives this crystal a direct gap of only 0.48 eV, so the permittivity is a rough one, from a coarse k-mesh that avoids the points of high symmetry.", "VASP then ran DD-RSH-CAM on two of the defect's structures and on the perfect cell, with the atoms held. Those are the states that were stable in r²SCAN or might become so, and the hybrid hasn't tested any other charge. The valence-band top is the perfect cell's highest level, moved by r²SCAN's step from its k-point to the true top, and the gap of 1.2 eV is DD-RSH-CAM's by our DFT code. These values leave out spin–orbit coupling, which narrows the ground state's gap by 0.10 eV. DD-RSH-CAM's share of exact exchange falls from 100% at short range to 11% at long range, which is the inverse of the crystal's electronic permittivity, and is half way between at 0.4 Å.", "As the Fermi level rises through the gap, the defect's charge goes from 0 to −1. (0/−1) is shallow: no deeper state of its hole was found, and a hydrogen-like model with a calculated band mass of 0.37 free-electron masses binds it by roughly 0.045 eV. No positive state was found to be stable in the gap.", "Counting from the valence-band top, the study from r²SCAN+rVV10's energies, in HSE06's gap of 0.9 eV, has (0/−1) shallow, about 0.045 eV from the valence-band top by a hydrogen-like model.", "At a charge of −1, its 2 nearest Se (at first 2.64 Å away) move about 0.15 Å inwards, and its 2 nearest Te (at first 2.78 Å away) move about 0.25 Å inwards.", "In DD-RSH-CAM some of the charge is in a band at a charge of 0, so that state is left out.", "These further numbers aren't settled. A state at a charge of 0 isn't counted, since some of the charge is in a band. If it is counted, then by DD-RSH-CAM's own states, at 0 and −1, (0/−1) lies 0.05 eV above the valence-band top. The energy of so spread a hole depends on the cell. At its one k-point, the perfect crystal's highest filled level lies 0.23 eV below the valence-band top, and the hole gains up to 0.18 eV by exchange with itself."], "on_the_method": {"known_error": "This sort of defect wasn't checked systematically, but donors' levels deeper than 0.1 eV were 0.4 eV from measured ones on average, and anion vacancies' 0.2 eV."}}, "run_times": {"this_property": ["Our DFT code, r²SCAN DFPT permittivity and Born charges with their ground state (8 atoms, 180 k-points, further k-points of its own for the field's response): 4.6 min on 16 vCPUs (AMD EPYC).", "Our DFT code, RPA@r²SCAN dielectric matrix at one q-point with its ground state (8 atoms, 2 k-points, 1,014 empty bands, 150 eV screening cutoff): 20 s on 16 vCPUs (Intel Xeon).", "Our DFT code, DD-RSH-CAM single point (8 atoms, 75 k-points): 2.1 min on 16 vCPUs (AMD EPYC).", "Our DFT code, DD-RSH-CAM's screened stand-in single point with band energies (8 atoms, 75 k-points, bands at 1 k-point): 3.1 min on 16 vCPUs (AMD EPYC).", "Our DFT code, r²SCAN single point, 2 runs (8 atoms): 12 s (36 k-points) and 30 s (180 k-points) on 4 vCPUs (AMD EPYC).", "Our DFT code, r²SCAN single point with band energies (8 atoms, 100 k-points, bands at 146 k-points): 18 s on 16 vCPUs (AMD EPYC).", "Our DFT code, r²SCAN single point with band energies (8 atoms, 100 k-points, bands at 5 k-points): 19 s on 4 vCPUs (AMD EPYC).", "Our DFT code, HSE06 single point with band energies (8 atoms, 75 k-points, bands at 1 k-point): 2.7 min on 16 vCPUs (AMD EPYC).", "Our DFT code, HSE06 single point (8 atoms, 75 k-points): 2.3 min on 16 vCPUs (AMD EPYC).", "Our DFT code, r²SCAN single point with band energies (8 atoms, 75 k-points, bands at 4 k-points): 14 s on 4 vCPUs (AMD EPYC).", "Our DFT code, r²SCAN DFPT permittivity and Born charges with their ground state (8 atoms, 32 k-points): 2.3 min on 16 vCPUs (AMD EPYC).", "Our DFT code, r²SCAN DFPT Γ-point phonons with their ground state (8 atoms, 32 k-points): 12 min on 16 vCPUs (AMD EPYC).", "pydefect, finite-size charge corrections, 6 runs: 2 s each on 4 vCPUs (AMD EPYC), summing to 12 s.", "Its runs, timed or not, include those on the perfect crystal, and the semilocal search for the defect's structures."]}}